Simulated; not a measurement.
{"material": "amorphous Si₈₆Al₁₄ oxynitride with 81% N", "family": "silicate glasses and oxynitrides", "design": {"base": "Si", "second": "Al", "second_percent": 14, "third": null, "third_percent": 0, "fourth": null, "fourth_percent": 0, "nitrogen": 81}, "nominal_atomic_percent": {"Al": 5.9, "N": 46.88, "O": 11.0, "Si": 36.23}, "method": "One cell of this glass, which learned potentials quenched from the melt and DFT then relaxed. One cell's values scatter about the glass's. Springs kept the hot anions from pairing. So fast a quench leaves more disorder than a real glass has, and the composition may really crystallise or unmix. VASP then calculated the cells in r²SCAN+rVV10 at one k-point, without spin. A cell counts as relaxed if no force is over 0.15 eV/Å. A learned potential proposes how the ions follow a strain or a field, and directions in which it slides are pinned. That can leave one cell's modulus a fifth too high. The moduli are Voigt's averages, an upper bound. Neighbours are counted within 1.32 times the cation's usual distance to its three nearest anions, and their means are over the cations. The mean bond length averages each kind of bond's median. The formation energy is from the elements' crystals and molecules, whose runs had their own cutoff and k-meshes, with no correction. The electrons' responses are plain r²SCAN's. The spectrum is of independent electrons on a finer mesh, with the empty bands raised by HSE06's shift. Tauc's line is fitted where α is 30,000 to 200,000 per cm, and no gap is given where it ends well below the cells' lowest transitions. The index is at 633 nm, from ε∞ in a finite field, with that spectrum's dispersion.", "check_against_measurements": {"summary": "Against measurements on dense films and bulk glasses of oxides and oxynitrides, this method's mean error, and its root-mean-square error in a change, were: density 1% low and 5% (45 cases); Young's modulus 18% low and 21% (29 cases); index 1% high and 3% (34 cases); dielectric constant κ 3% low and 37% (76 cases); Tauc gap 13% low and 23% (31 cases, and 1 with no value). Over amorphous materials of all sorts, they were 1% high and 2% for 50 bond lengths, and 1% high and 13% for 53 coordination numbers. No formation energy or thermal conductivity was compared.", "properties": {"density": {"bar": "met", "least_change_taken_as_resolved": "12%"}, "Young's modulus": {"bar": "missed, with an error in a change of 21% (23% among films), against a bar of 11% and 64% for predicting no change", "least_change_taken_as_resolved": "26%"}, "refractive index": {"bar": "missed, with an error in a change of 4.1% among films, against a bar of 3.5% and 19% for predicting no change", "least_change_taken_as_resolved": "7%"}, "dielectric constant κ": {"bar": "missed, with an error in a change of 37% (45% among films), against a bar of 15% and 90% for predicting no change", "least_change_taken_as_resolved": "57%"}, "Tauc gap": {"bar": "missed, with an error in a change of 23%, against a bar of 9% and 39% for predicting no change", "least_change_taken_as_resolved": "26%"}, "mean bond length": {"bar": "missed, with an error in a change of 2.7% among films, against a bar of 2% and 22% for predicting no change", "least_change_taken_as_resolved": "4%"}, "mean coordination number": {"bar": "missed, with an error in a change of 13% (15% among films), against a bar of 10% and 69% for predicting no change", "least_change_taken_as_resolved": "17%"}}}, "atoms_in_the_cell": {"Al": 6, "N": 46, "O": 12, "Si": 36}, "density_g_per_cm3": 2.971, "youngs_modulus_gpa": 212.442, "mean_coordination": 4.024, "mean_bond_length_angstrom": 1.74, "formation_energy_ev_per_atom": -1.425, "static_dielectric_constant": 8.103, "refractive_index": 1.945, "tauc_gap_ev": 4.689, "bulk_modulus_gpa": 138.62, "shear_modulus_gpa": 85.347, "electronic_dielectric_constant": 3.686, "hse06_gap_between_levels_at_gamma_ev": 4.567, "failures": [], "structure_from_the_learned_potential": {"cubic_cell_side_angstrom": 10.413, "positions_angstrom": {"Al": [[6.113, 8.323, 9.888], [0.871, 5.289, 3.786], [3.181, 3.37, 10.077], [7.354, 4.714, 6.255], [9.278, 10.332, 8.438], [8.758, 7.705, 3.442]], "N": [[2.154, 5.894, 2.648], [8.378, 5.897, 7.185], [1.585, 10.184, 9.969], [2.105, 5.008, 10.27], [4.167, 7.601, 3.326], [6.549, 4.396, 1.931], [4.532, 4.812, 4.03], [5.82, 9.72, 3.793], [10.337, 4.391, 8.291], [8.653, 2.971, 6.329], [3.632, 0.717, 7.03], [5.13, 2.154, 3.241], [9.565, 5.821, 10.051], [4.759, 7.125, 8.946], [7.393, 4.162, 9.39], [4.365, 6.206, 1.255], [1.926, 4.38, 4.944], [10.218, 8.365, 0.907], [8.767, 0.244, 5.392], [5.58, 8.692, 1.22], [3.792, 3.1, 6.41], [2.904, 0.399, 2.231], [9.352, 7.86, 5.123], [1.147, 7.29, 9.186], [2.84, 8.529, 0.793], [8.732, 2.889, 1.03], [8.895, 6.278, 2.233], [5.6, 2.112, 8.323], [10.025, 2.552, 3.869], [2.352, 2.34, 8.853], [4.848, 8.458, 6.193], [9.752, 5.184, 4.839], [0.582, 2.123, 0.575], [2.337, 1.833, 4.02], [1.03, 2.261, 6.455], [4.622, 4.327, 9.545], [0.44, 10.161, 4.296], [8.899, 0.145, 10.268], [10.357, 9.271, 7.319], [3.097, 3.267, 1.557], [7.316, 4.378, 4.296], [10.074, 1.673, 8.661], [2.678, 8.395, 7.372], [3.104, 9.64, 4.78], [8.189, 9.135, 2.446], [6.224, 1.461, 5.676]], "O": [[0.65, 6.698, 6.716], [3.699, 5.913, 6.499], [7.709, 1.385, 3.459], [6.098, 9.952, 9.273], [7.861, 0.619, 7.755], [6.859, 7.115, 3.364], [0.528, 4.161, 2.219], [5.937, 4.429, 7.09], [7.686, 7.598, 10.3], [6.336, 2.046, 0.35], [9.805, 0.694, 2.234], [4.141, 0.78, 10.374]], "Si": [[1.209, 1.39, 9.607], [7.812, 1.273, 6.324], [9.6, 6.424, 6.051], [2.059, 0.125, 3.805], [2.6, 2.107, 7.203], [7.187, 3.431, 0.61], [4.218, 5.877, 10.012], [4.549, 8.754, 4.503], [4.951, 1.824, 6.762], [1.314, 2.81, 4.862], [5.621, 1.014, 9.655], [5.879, 3.795, 8.574], [1.291, 8.486, 0.008], [9.262, 9.778, 1.298], [2.017, 4.604, 1.541], [10.184, 2.671, 1.972], [3.527, 4.569, 5.547], [0.726, 5.581, 9.402], [8.742, 5.105, 8.727], [9.386, 1.78, 10.299], [8.957, 3.688, 4.7], [10.192, 2.924, 7.442], [9.942, 9.419, 5.63], [3.826, 5.977, 2.947], [4.16, 7.89, 1.607], [6.204, 0.983, 3.988], [2.994, 10.244, 0.637], [3.432, 2.016, 2.681], [3.451, 9.571, 6.449], [4.081, 7.32, 7.297], [9.348, 0.791, 3.868], [9.021, 7.049, 0.655], [6.553, 8.754, 2.575], [7.451, 5.597, 2.812], [5.753, 3.76, 3.373], [1.073, 7.992, 7.638]]}}, "structure_relaxed_by_dft": {"cubic_cell_side_angstrom": 10.395, "positions_angstrom": {"Al": [[6.106, 8.298, 9.861], [0.862, 5.295, 3.783], [3.179, 3.358, 10.06], [7.334, 4.724, 6.243], [9.248, 10.307, 8.427], [8.736, 7.684, 3.442]], "N": [[2.151, 5.888, 2.65], [8.36, 5.898, 7.178], [1.588, 10.168, 9.946], [2.111, 5.001, 10.246], [4.179, 7.59, 3.323], [6.523, 4.397, 1.918], [4.519, 4.801, 4.032], [5.814, 9.71, 3.789], [10.324, 4.392, 8.262], [8.631, 2.971, 6.324], [3.629, 0.721, 7.013], [5.123, 2.147, 3.226], [9.552, 5.797, 10.044], [4.759, 7.104, 8.936], [7.38, 4.156, 9.371], [4.365, 6.197, 1.26], [1.913, 4.379, 4.942], [10.207, 8.34, 0.918], [8.755, 0.255, 5.378], [5.578, 8.687, 1.21], [3.776, 3.093, 6.386], [2.91, 0.391, 2.222], [9.353, 7.849, 5.109], [1.141, 7.274, 9.175], [2.842, 8.511, 0.789], [8.705, 2.881, 1.035], [8.878, 6.259, 2.235], [5.594, 2.107, 8.3], [10.004, 2.552, 3.858], [2.339, 2.344, 8.83], [4.846, 8.439, 6.19], [9.726, 5.176, 4.832], [0.578, 2.115, 0.58], [2.329, 1.832, 3.998], [1.017, 2.244, 6.437], [4.616, 4.317, 9.528], [0.445, 10.146, 4.287], [8.87, 0.125, 10.256], [10.336, 9.255, 7.315], [3.092, 3.268, 1.55], [7.3, 4.358, 4.286], [10.048, 1.671, 8.654], [2.677, 8.379, 7.369], [3.109, 9.628, 4.775], [8.175, 9.108, 2.445], [6.214, 1.47, 5.655]], "O": [[0.657, 6.684, 6.704], [3.683, 5.906, 6.501], [7.706, 1.383, 3.443], [6.068, 9.922, 9.239], [7.837, 0.614, 7.741], [6.847, 7.098, 3.378], [0.522, 4.165, 2.217], [5.917, 4.414, 7.066], [7.673, 7.569, 10.273], [6.331, 2.031, 0.341], [9.801, 0.673, 2.228], [4.129, 0.787, 10.35]], "Si": [[1.2, 1.395, 9.587], [7.796, 1.279, 6.315], [9.584, 6.417, 6.043], [2.064, 0.122, 3.796], [2.589, 2.102, 7.183], [7.168, 3.429, 0.603], [4.209, 5.861, 10.002], [4.553, 8.742, 4.501], [4.944, 1.83, 6.741], [1.318, 2.807, 4.852], [5.608, 1.009, 9.626], [5.872, 3.787, 8.555], [1.294, 8.469, 0.013], [9.248, 9.748, 1.302], [2.011, 4.605, 1.537], [10.161, 2.684, 1.963], [3.513, 4.568, 5.541], [0.722, 5.568, 9.381], [8.726, 5.104, 8.715], [9.355, 1.759, 10.295], [8.936, 3.679, 4.696], [10.171, 2.918, 7.429], [9.924, 9.407, 5.621], [3.821, 5.971, 2.946], [4.166, 7.884, 1.605], [6.2, 0.985, 3.972], [2.994, 10.219, 0.631], [3.428, 2.012, 2.667], [3.449, 9.555, 6.447], [4.084, 7.308, 7.296], [9.34, 0.789, 3.856], [9.006, 7.026, 0.659], [6.539, 8.742, 2.573], [7.431, 5.584, 2.805], [5.734, 3.755, 3.364], [1.073, 7.977, 7.63]]}}, "run_times": ["melt and quench on the learned potential PET-MAD-S 1.6 (with VASP's single points, to correct its pressure), 6 runs (100 to 102 atoms): 3,208 to 9,278 s each on 4 vCPUs (AMD EPYC, Intel Xeon).", "r²SCAN+rVV10 relaxation in VASP, 6 runs (100 to 102 atoms): 159 to 345 s each on 16 vCPUs (AMD EPYC, Intel Xeon).", "r²SCAN response to a field in VASP, 4 runs (100 to 102 atoms): 325 to 932 s each on 16 vCPUs (AMD EPYC, Intel Xeon).", "r²SCAN+rVV10 force constants in VASP, 4 runs (100 to 102 atoms): 298 to 565 s each on 16 vCPUs (AMD EPYC, Intel Xeon).", "r²SCAN+rVV10 elastic constants in VASP, 6 runs (100 to 102 atoms): 442 to 2,869 s each on 16 vCPUs (AMD EPYC, Intel Xeon).", "HSE06 levels in VASP, 4 runs (100 to 102 atoms): 81 to 177 s each on 16 vCPUs (AMD EPYC, Intel Xeon).", "r²SCAN optical spectrum in VASP, 4 runs (100 to 102 atoms): 321 to 659 s each on 16 vCPUs (AMD EPYC, Intel Xeon)."]}